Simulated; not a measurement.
{"formula": "Nd4Ni3O10", "space_group": "P2_1/c", "property": "Bader charges", "method": {"name": "r²SCAN+U (U = 2.4 eV on Ni), with Bader's analysis of the density", "program": "our DFT code", "known_error": "In our tests on ten compounds of lanthanides with 4f in the core, our DFT code's charge on the lanthanide was 0.03 to 0.08 e higher than VASP's, and no other element's differed by more."}, "notes": ["Sites are numbered by element in the order of the structure's list, and are given only where an element's atoms differ by 0.05 e or more.", "A Bader charge is not an oxidation state: in a salt it's usually smaller, and in an alloy it also counts how the atoms share the space.", "Our own script averages the atoms' charges, and gives any maximum of the density on a bond between two like atoms of a non-metal or metalloid to those atoms.", "Electrons between the atoms, as in an electride, count as an atom's unless the density has a maximum there.", "The remaining notes are on the crystal's structure and ground state.", "A measured crystal that otherwise matches it is reported with a distortion to a lower symmetry, which the calculated one lacks.", "Nd is calculated as trivalent, with its 4f electrons held in the core, so their moment and levels are left out. Its PAW file is pslibrary's, regenerated with an added f projector that was set by agreement with VASP.", "r²SCAN+U can choose the wrong magnetic order, or give one to a crystal that really has none."], "caution": "The crystal's structure or ground state is in some doubt; see the notes after the results.", "structure": {"cell": {"a": 14.046, "b": 5.478, "c": 5.377, "beta": 101.57}, "sites": [["Nd", "4e", 0.1371, 0.5052, 0.0335], ["Nd", "4e", 0.3987, 0.5145, 0.2022], ["Ni", "2a", 0, 0, 0], ["Ni", "4e", 0.2792, 0.0035, 0.1321], ["O", "4e", 0.023, 0.7135, 0.224], ["O", "4e", 0.1358, 0.0752, 0.0772], ["O", "4e", 0.2631, 0.7404, 0.3642], ["O", "4e", 0.2997, 0.2417, 0.4012], ["O", "4e", 0.4343, 0.555, 0.7092]], "relaxed_in": "r²SCAN+U (U = 2.4 eV on Ni)", "starting_structure": "a measured one from the Crystallography Open Database"}, "values": {"mean_charges_e": {"Nd": 2.19, "Ni": 1.39, "O": -1.29}, "charges_of_unlike_sites_e": {"Nd1": 2.22, "Nd2": 2.16, "Ni1": 1.43, "Ni2": 1.37, "O1": -1.24, "O2": -1.24, "O3": -1.3, "O4": -1.28, "O5": -1.4}, "mean_basin_volumes_Å3": {"Nd": 15.9, "Ni": 7.4, "O": 11.7}}, "ground_state": {"method": "r²SCAN+U", "program": "our DFT code", "energy_above_hull_meV_per_atom": 3, "magnetic_order_without_4f_moments": "ferromagnetic", "kind_of_order_is_decided_in_this_method": false}, "notes_on_the_results": {"notes": ["The remaining notes are on the crystal's structure and ground state.", "The crystal's relaxation began in space group P2_1/c with 68 atoms in the primitive cell, and ended within 0.03 Å of a smaller cell in that group.", "The magnetic order is undecided, since the lowest states are too close to rank with confidence.", "The crystal comes out as a metal with its U, which suits insulators: a U favours moments, and an order of charges or orbitals that would open a gap can be missed."]}, "run_times": {"this_property": ["Our DFT code, r²SCAN+U single point with Bader charges (68 atoms, 128 k-points, spin-polarised): 5.8 min on 32 vCPUs (AMD EPYC)."]}}